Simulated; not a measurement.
{"formula": "TaMo2O6", "space_group": "P4_2nm", "property": "band gap", "method": {"name": "HSE06, without phonons or spin–orbit coupling", "program": "dft", "known_error": "In our one test on a magnet of a 4d or 5d metal HSE06's gap was about 2 eV wider than the measured one, and in 44 magnetic insulators of 3d metals it missed by 0.7 eV on average."}, "notes": ["Spin–orbit coupling, which is left out, may change this gap.", "An atomic sphere holds only a third to three quarters of a 4d or 5d ion's spin.", "The remaining notes are on the crystal's structure and ground state.", "The gap in r²SCAN+U may be too narrow, but a U on Mo or W can also open a gap in a crystal that is really a metal.", "r²SCAN+U can choose the wrong magnetic order, or give one to a crystal that really has none.", "With a U, an order of the d orbitals can distort a crystal far more than it really does."], "caution": "Some of these results are doubtful; see the notes after them.", "structure": {"cell": {"a": 4.763, "c": 9.396}, "sites": [["Ta", "2a", 0, 0, 0], ["Mo", "2a", 0, 0, 0.3331], ["Mo", "2a", 0, 0, 0.664], ["O", "4c", 0.1898, 0.1898, 0.1588], ["O", "4c", 0.2012, 0.2012, 0.8394], ["O", "4c", 0.2064, 0.2064, 0.4931]], "relaxed_in": "r²SCAN+U (U = 2.7 eV on Mo)", "starting_structure": "a calculated one from the Alexandria database"}, "values": {"band_gap_eV": 1.14, "gap_type": "indirect", "valence_top_at": "X", "conduction_bottom_at": "Γ", "least_direct_gap_eV": 1.31, "least_direct_gap_at": "R", "band_gap_with_spin_orbit_eV": null, "sizes_of_the_largest_moments_within_atomic_spheres_μB": {"Mo": 1.64}}, "ground_state": {"method": "r²SCAN+U", "program": "dft", "energy_above_hull_meV_per_atom": 15, "band_gap_eV": 0.94, "band_gap_with_spin_orbit_eV": 0.93, "magnetic_order": "antiferromagnetic"}, "notes_on_the_results": {"notes": ["HSE06 can hold up moments and open a false gap in a compound of a 4d or 5d metal that is really a metal, as many ruthenates and molybdates are.", "HSE06 with spin–orbit coupling isn't set up here for magnets. The change that the coupling makes in r²SCAN+U would leave a gap of 1.13 eV, but what it does to this partly filled shell there needn't hold in HSE06.", "The remaining notes are on the crystal's structure and ground state.", "The crystal's relaxation began in space group P4_2/mnm with 18 atoms in the primitive cell, and didn't keep that symmetry.", "A U works against bonds between atoms of Mo or W, and favours moments in their place: in our tests with r²SCAN, it removed the pairs of MoO₂'s measured structure, and took the real La₂Mo₂O₇ from 9 to 67 meV per atom above the hull. Here such atoms have moments and lie near enough to bond, so those moments, the structure and any gap may be false, and the crystal may seem more stable than it is."]}, "run_times": {"this_property": ["HSE06 single point with band energies, 2 runs (18 atoms, 75 k-points, spin-polarised): 3.8 min (bands at 4 k-points) and 4.2 min (bands at 5 k-points) on 16 vCPUs (AMD EPYC).", "PBEsol+U single point, 2 runs (18 atoms, 18 k-points, spin-polarised): 22 s each on 4 vCPUs (Intel Xeon).", "PBEsol+U search for the lowest filling of the orbitals (18 atoms, 18 k-points, spin-polarised, light settings): 1.7 min on 4 vCPUs (Intel Xeon).", "Together these used 2.3 vCPU-hours."]}}